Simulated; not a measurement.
{"formula": "Ag8Zn4Bi", "space_group": "I4/mmm", "property": "orbital make-up of the electronic states", "method": {"name": "r²SCAN, with Löwdin's projections of the states", "program": "our DFT code", "known_error": "In our tests on 61 crystals, our DFT code and VASP agreed within 0.05 eV on a centre and 1 point on a share nine times in ten, but another choice of orbitals often changes a share by 10 to 60% of itself, and typically moves a centre by 0.1 eV, or by 0.3 for an early metal's d and 0.7 for a metal's p."}, "notes": ["Our DFT code projects the states on free atoms' orbitals, made orthogonal by Löwdin's method, and our own script averages over energy, so counts and shares are approximate.", "A shell's centre is the mean energy of the middle 80% of its filled states, over all its element's atoms, and its marks are the means around their 10% and 90% points. Its count includes its share of the bonds, so a formally empty shell has one too.", "In our tests against measurement (in arXiv:1505.05245 and arXiv:2007.11150), r²SCAN put the d states of Zn and Cd 1.6 to 3.2 eV too high.", "Energies are from the Fermi level, and states are counted down to −12 eV, or −17 for Zn 3d, Bi 6s and Bi 6p. A shell may have gaps between its marks, so its centre is a mean and needn't be a level. Weight in a distant band can pull a mark far out, and the centre too.", "Densities of states are of both spins, and are converged to about 5%, except beside narrow peaks and in dips. Those at the Fermi level are averaged over about 0.1 eV, so beside a steep edge they take in its tail.", "These states are calculated without spin–orbit coupling, which would split Bi 6p."], "caution": "Some of these results are doubtful; see the notes after them.", "structure": {"cell": {"a": 9.331, "c": 5.212}, "sites": [["Ag", "8i", 0.3508, 0, 0], ["Ag", "8j", 0.2805, 0.5, 0], ["Zn", "8f", 0.25, 0.25, 0.25], ["Bi", "2a", 0, 0, 0]], "relaxed_in": "r²SCAN", "starting_structure": "a calculated one from the Alexandria database"}, "values": {"filled_shells": {"Ag 4d": {"electrons_per_atom": 9.9, "centre_eV": -5.0, "lower_mark_eV": -6.2, "upper_mark_eV": -3.8}, "Zn 3d": {"electrons_per_atom": 10.0, "centre_eV": -7.74, "lower_mark_eV": -8.1, "upper_mark_eV": -7.0}, "Bi 6s": {"electrons_per_atom": 2.0, "centre_eV": -10.95, "lower_mark_eV": -11.6, "upper_mark_eV": -5.0}, "Bi 6p": {"electrons_per_atom": 3.8, "centre_eV": -2.83, "lower_mark_eV": -6.4, "upper_mark_eV": -0.5}}, "states_at_the_fermi_level_per_eV_per_atom": 0.3, "mean_states_per_eV_per_atom_in_ranges_from_the_fermi_level": {"−1.5 to 0 eV": 0.29, "−0.3 to 0 eV": 0.3, "0 to 0.3 eV": 0.27, "0 to 1.5 eV": 0.2}, "shares_at_the_fermi_level_percent": {"Bi 6p": 17, "Ag 4d": 8, "Bi 6s": 1, "Zn 3d": 1, "the rest": 74}, "states_at_the_fermi_level_per_eV_per_atom_of_its_element": {"Ag 4d": 0.039, "Zn 3d": 0.005, "Bi 6s": 0.025, "Bi 6p": 0.68}}, "ground_state": {"method": "r²SCAN", "program": "our DFT code", "energy_above_hull_meV_per_atom": 29, "magnetic_order": "none"}, "notes_on_the_results": {"notes": ["Within 1.5 eV of the Fermi level the density of states, per eV and atom and averaged over about 0.1 eV, is highest (0.31) at +0.45 eV. Within 1.5 eV of the Fermi level it is lowest (0.10) at +1.05 eV.", "The rest of the states lies in shells that aren't named, such as most elements' outer s, or in no orbital, as between the atoms. At the Fermi level it is so large that the named shells are a poor description. Most metals' empty p shells aren't projected on, so their neighbours' counts and shares take in part of that weight."]}, "run_times": {"this_property": ["Our DFT code, r²SCAN single point with density of states (13 atoms, 8×8×8 k-mesh, 15×15×15 k-mesh for the density of states): 81 s on 16 vCPUs (AMD EPYC)."]}}